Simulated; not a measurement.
{"formula": "Ga2TeS2", "space_group": "I4_1md", "property": "point defect", "of": {"defect": "interstitial H"}, "method": {"name": "HSE06 supercell at one k-point, with the atoms held where r²SCAN+rVV10 left them after a search in PBEsol, and corrected for its size", "program": "VASP 6.6.1, with our DFT code for the band gap and the permittivities, and pydefect 0.10.1 for the correction", "known_error": "Hydrogen's levels were 0.09 eV from measured ones on average in eight semiconductors, though in wide gaps it came out deep where a shallow state is also seen."}, "notes": ["Charges from +1 to −1 were calculated, in a supercell of 50 atoms whose images lie 10.1 Å apart. There, at one mean-value k-point, away from Γ, VASP relaxed eleven defect structures with PBEsol, and then, with r²SCAN+rVV10, the best at each charge that the defect held. A relaxation stops, often at its first step in the second functional, once it is predicted to gain under 4 meV more in the first or 8 meV in the second, and that gain is counted. One that runs out of steps may have up to 50 meV left. The size correction (after Kumagai and Oba) uses a static permittivity of 7.4 to 9.1 by axis.", "Only its likeliest places were calculated, so a lower one may have been missed. Only the nearest neighbours are listed, so longer bonds may be left out.", "The remaining notes are on the crystal's structure and ground state.", "The gap in r²SCAN+rVV10 is typically 20 to 30% too narrow, by our tests.", "With spin–orbit coupling a gap in r²SCAN+rVV10 is usually too narrow, so it needn't be nearer the real one than the gap without."], "caution": "Some of these results are doubtful; see the notes after them.", "values": {"host_band_gap_eV": 3.02, "stable_charges": [1, -1], "transition_levels": [{"charges": "+1/-1", "above_valence_band_eV": 1.89, "below_conduction_band_eV": 1.13}]}, "structure": {"cell": {"a": 7.079, "c": 10.117}, "sites": [["Ga", "8b", 0, 0.2222, 0], ["Te", "4a", 0, 0, 0.5883], ["S", "8b", 0, 0.2579, 0.2248]], "relaxed_in": "r²SCAN+rVV10", "starting_structure": "a calculated one from the Materials Project"}, "ground_state": {"method": "r²SCAN+rVV10", "program": "our DFT code", "energy_above_hull_meV_per_atom": 0, "magnetic_order": "none"}, "notes_on_the_results": {"notes": ["VASP then ran HSE06 on four of the defect's structures and on the perfect cell, with the atoms held. Those are the states that were stable in r²SCAN or might become so, and the hybrid hasn't tested any other charge. The valence-band top is the perfect cell's highest level, moved by r²SCAN's step from its k-point to the true top, and the gap of 3.0 eV is HSE06's by our DFT code. These values leave out spin–orbit coupling, which narrows the ground state's gap by 0.12 eV.", "As the Fermi level rises through the gap, the defect's charge goes from +1 to −1. (+1/−1) lies 1.89 eV above the valence-band top and 1.13 eV below the conduction-band bottom. It takes more than one electron at once (negative U), and there the charge 0 lies 0.36 eV higher.", "Counting from the valence-band top, the study from r²SCAN+rVV10's energies, in the same gap, has (+1/−1) at 1.81 eV.", "At a charge of +1, it has 1 Te at 1.64 Å. At a charge of −1, it has 1 Ga at 1.56 Å.", "HSE06 often makes so wide a gap too narrow, by a few tenths of an eV or, in the widest, by over 2 eV, so levels may lie further from one edge or both than is given, and one just inside the true gap may be missed."]}, "run_times": {"this_property": ["Our DFT code, r²SCAN single point, 2 runs (10 atoms): 7 s (75 k-points) and 13 s (144 k-points) on 4 vCPUs.", "Our DFT code, r²SCAN single point with band energies, 3 runs (10 atoms, 75 k-points): from 12 s (bands at 4 k-points) to 16 s (bands at 43 k-points) on 4 vCPUs, summing to 42 s.", "Our DFT code, HSE06 single point with band energies (10 atoms, 75 k-points, bands at 2 k-points): 81 s on 16 vCPUs (AMD EPYC).", "Our DFT code, r²SCAN DFPT Γ-point phonons, permittivity and Born charges with their ground state (10 atoms, 75 k-points, further k-points of its own for the field's response): 33 s on 16 vCPUs (AMD EPYC).", "pydefect, finite-size charge corrections, 16 runs: 2 to 4 s each on 4 vCPUs, summing to 47 s.", "Its runs, timed or not, include those on the perfect crystal, and the semilocal search for the defect's structures."]}}